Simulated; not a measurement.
{"formula": "Ba2Cu2FeF12", "space_group": "P-1", "property": "orbital make-up of the electronic states", "method": {"name": "r²SCAN+U (U = 3 eV on Cu and 2.5 eV on Fe), with Löwdin's projections of the states", "program": "our DFT code", "known_error": "In our tests on eleven compounds of Cr to Ni, VASP's U, which acts on other orbitals than our DFT code's, gave the d states 1 to 9 points more of the valence edge, in one made the lowest empty state another band's, and moved the d states' centre up by up to 0.4 eV and the anion's p down by up to 0.6 in the five where those were compared, while another choice of orbitals often changes a share by 10 to 60% of itself."}, "notes": ["Our DFT code projects the states on free atoms' orbitals, made orthogonal by Löwdin's method, and our own script averages over energy, so counts and shares are approximate.", "A shell's centre is the mean energy of the middle 80% of its filled states, over all its element's atoms, and its marks are the means around their 10% and 90% points. Its count includes its share of the bonds, so a formally empty shell has one too.", "What a shell has below the lowest energy that is counted, as in the 2s bands of N, O and F, is left out, so its count can be short.", "Energies are from the valence-band top, and states are counted down to −12 eV, or −17 for Ba 5p. A shell may have gaps between its marks, so its centre is a mean and needn't be a level. Weight in a distant band can pull a mark far out, and the centre too.", "The U lowers the filled states of the shell that it acts on and raises the empty ones, so these figures depend on its size.", "The shares of the highest filled and the lowest empty state are means over any states that are degenerate with them. Those within 0.3 eV can differ, since a flatter band nearby can outweigh that state.", "The rest of the states lies in shells that aren't named, such as most elements' outer s, or in no orbital, as between the atoms. Most metals' empty p shells aren't projected on, so their neighbours' counts and shares take in part of that weight.", "The empty d shell of Ba is projected on for the shares, and not for the counts.", "The d shell of Ba is wide enough to take in part of the neighbours' states, so its weight in the filled states can be too high.", "These states are calculated without spin–orbit coupling, which would split Ba 5p.", "The remaining notes are on the crystal's structure and ground state.", "In our tests on five chlorides and bromides, the gap in r²SCAN with a U was up to 1.5 eV too narrow. We have tested no fluoride, whose gap may be several eV too narrow.", "r²SCAN+U can choose the wrong magnetic order, or give one to a crystal that really has none.", "Where Cu is beyond divalent, the gap and the moments can be false: r²SCAN with a U gave both to LaCuO₃, whose films are paramagnetic metals (Wang et al., arXiv:2504.07369, 2025)."], "caution": "The crystal's structure or ground state is in some doubt; see the notes after the results.", "structure": {"cell": {"a": 5.314, "b": 6.878, "c": 7.366, "alpha": 64.56, "beta": 70.17, "gamma": 73.89}, "sites": [["Ba", "2i", 0.2093, 0.2943, 0.2664], ["Cu", "2i", 0.4402, 0.7245, 0.3353], ["Fe", "1a", 0, 0, 0], ["F", "2i", 0.0407, 0.7157, 0.0031], ["F", "2i", 0.0941, 0.8868, 0.266], ["F", "2i", 0.2554, 0.4666, 0.543], ["F", "2i", 0.3266, 0.8449, 0.5392], ["F", "2i", 0.3777, 0.0201, 0.8485], ["F", "2i", 0.4774, 0.3997, 0.8616]], "relaxed_in": "r²SCAN+U (U = 3 eV on Cu and 2.5 eV on Fe)", "starting_structure": "a guess, made by putting other elements into another crystal's structure, and relaxing or resizing it with learned potentials"}, "values": {"filled_shells": {"Ba 5p": {"electrons_per_atom": 6.0, "centre_eV": -10.01, "lower_mark_eV": -10.1, "upper_mark_eV": -9.1}, "Cu 3d": {"electrons_per_atom": 8.9, "centre_eV": -4.54, "lower_mark_eV": -6.5, "upper_mark_eV": -1.8}, "Fe 3d": {"electrons_per_atom": 5.5, "centre_eV": -6.18, "lower_mark_eV": -7.5, "upper_mark_eV": -2.3}, "F 2p": {"electrons_per_atom": 5.7, "centre_eV": -3.18, "lower_mark_eV": -5.6, "upper_mark_eV": -1.7}}, "shares_within_0.3_eV_of_the_valence_band_top_percent": {"Cu 3d": 61, "F 2p": 35, "Fe 3d": 1, "the rest": 3}, "shares_within_0.3_eV_of_the_conduction_band_bottom_percent": {"Cu 3d": 57, "F 2p": 40, "Fe 3d": 1, "the rest": 1}, "shares_of_the_highest_filled_state_percent": {"Cu 3d": 57, "F 2p": 39, "Fe 3d": 2, "the rest": 2}, "shares_of_the_lowest_empty_state_percent": {"Cu 3d": 60, "F 2p": 38, "the rest": 2}}, "ground_state": {"method": "r²SCAN+U", "program": "our DFT code", "energy_above_hull_meV_per_atom": 0, "magnetic_order": "antiferromagnetic", "kind_of_order_is_decided_in_this_method": false}, "notes_on_the_results": {"notes": ["The highest energy at which Ba 5p holds most of the states is −9.87 eV, and the next band begins 2.20 eV above that.", "The remaining notes are on the crystal's structure and ground state.", "The magnetic order is undecided, since the lowest states are too close to rank with confidence.", "The electrons with a U may settle in several states, and this is the lowest that a search found in this cell."]}, "run_times": {"this_property": ["Our DFT code, r²SCAN+U single point with density of states, 2 runs (34 atoms, 72 k-points, 440-point k-mesh for the density of states, spin-polarised): 3.8 to 4.7 min each on 16 vCPUs (AMD EPYC).", "Of these, the runs added for the analysis of the shells (methods run: r²SCAN+U) used 61 vCPU-minutes.", "Of these, the runs added for the analysis of the band edges (methods run: r²SCAN+U) used 75 vCPU-minutes.", "A calculation may also rest on runs that weren't added for it."]}}